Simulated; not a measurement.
{"material": "amorphous Ti₀.₉Ta₀.₁O₁.₇₆N₀.₂ on 4H-SiC", "family": "amorphous insulators on GaN and silicon carbide", "design": {"channel": "4H-SiC", "host": "Ti", "guest": "Ta", "share": 0.1, "nitrogen": 0.1}, "what": "one periodic stack of amorphous Ti₀.₉Ta₀.₁O₁.₇₆N₀.₂ and 4H-SiC(0001), with two interfaces", "formula": "Ta3Ti30C120H24N7O69Si120", "method": "Quenched from the melt with the learned potential PET-MAD, and partly relaxed in r²SCAN with the channel's inner planes held. The barriers use this stack's line-up, HSE06 edges for the channel, and dielectric-dependent PBE0 edges for the vibrating glass. The channel is two mirrored halves, whose backs are capped with hydrogen and face each other across a gap.", "check_against_measurements": {"summary": "Barriers for holes were compared with 18 photoemission values from three groups, mostly of simple oxides on GaN. A change of insulator within one group's values was 0.63 eV off, against 1.03 eV for predicting no change, but among the metal oxides alone it was hardly better than predicting no change. Barriers for electrons failed the same check (1.6 eV off, no better than no change), and oxynitrides, the interface's own dipole and the other properties are unchecked.", "properties": {"barrier for holes": {"bar": "missed, with an error in a change of 0.63 eV, where 0.5 was allowed and predicting no change gives 1.03", "least_change_taken_as_resolved": "0.65 eV"}}, "failed": {"barrier for electrons": "an error in a change of 1.63 eV, against a bar of 0.50 and 1.60 for predicting no change"}}, "known_limit": "Against 12 measured cases on GaN and SiC, ten of this method's conduction edges were within about 0.8 eV, as often high as low. MgO's was about 3 eV too low, and that of an oxide of Al and Ti 1.5 eV too high. So a change in the barrier for electrons between insulators was no better than predicting none.", "caveats": ["By our own rule, a cell is partly crystallised if its cations' strongest Bragg peak is over half a perfect crystal's. Glassy ones have 0.15 to 0.4 of it, and some lie between.", "The hybrid's gaps of these glasses can miss those of real films by about 2 eV either way. Silica's is 9.9 eV against a measured 8.9 (Afanas'ev and Stesmans, 2000), and MgO's barriers on GaN are 2.3 eV for holes and 0.1 for electrons, against a measured 1.2 and 2.8 (Supardan and colleagues, 2019)."], "quench_ps": 13.8, "partly_crystallised": false, "strongest_bragg_peak_of_the_cations": 0.337, "barriers_ev": {"electrons": -0.669, "holes": 1.549}, "r2scan_gap_at_one_k_point_ev": 1.267, "largest_force_left_ev_angstrom": 0.044, "structure_from_learned_potential": {"lattice_angstrom": [[9.228, 5.328, 0.0], [-9.228, 5.328, 0.0], [0.0, 0.0, 43.266]], "sites_fractional": [["Si", 0.9981, 0.5011, 0.6334], ["Si", 0.1669, 0.8388, 0.6335], ["Si", 0.9999, 0.0023, 0.6328], ["Si", 0.1657, 0.3386, 0.6335], ["Si", 0.3357, 0.6693, 0.634], ["Si", 0.3369, 0.1698, 0.633], ["Si", 0.4969, 0.5, 0.6334], ["Si", 0.6645, 0.8383, 0.6346], ["Si", 0.4972, 0.9992, 0.633], ["Si", 0.668, 0.341, 0.6331], ["Si", 0.8378, 0.6725, 0.633], ["Si", 0.8355, 0.1722, 0.6336], ["C", 0.1668, 0.6696, 0.6204], ["C", 0.3333, 0.0021, 0.6183], ["C", 0.1681, 0.1709, 0.6199], ["C", 0.3329, 0.5023, 0.6185], ["C", 0.4996, 0.8354, 0.6182], ["C", 0.5007, 0.3365, 0.6181], ["C", 0.667, 0.6698, 0.6207], ["C", 0.8328, 0.0031, 0.6195], ["C", 0.6658, 0.1698, 0.6202], ["C", 0.8347, 0.5046, 0.6183], ["C", 0.0012, 0.8371, 0.6179], ["C", 0.0003, 0.3368, 0.6182], ["Si", 0.1667, 0.6671, 0.5759], ["Si", 0.3332, 0.0001, 0.575], ["Si", 0.167, 0.1676, 0.5756], ["Si", 0.3331, 0.5003, 0.5753], ["Si", 0.4999, 0.8335, 0.5752], ["Si", 0.5001, 0.3338, 0.575], ["Si", 0.6665, 0.6673, 0.5759], ["Si", 0.8329, 0.0004, 0.5756], ["Si", 0.6664, 0.1671, 0.5757], ["Si", 0.8336, 0.5008, 0.575], ["Si", 0.0002, 0.8337, 0.5749], ["Si", 0.0002, 0.334, 0.5751], ["C", 0.1667, 0.5, 0.5608], ["C", 0.3333, 0.8333, 0.5608], ["C", 0.1667, 1.0, 0.5608], ["C", 0.3333, 0.3333, 0.5608], ["C", 0.5, 0.6667, 0.5608], ["C", 0.5, 0.1667, 0.5608], ["C", 0.6667, 0.5, 0.5608], ["C", 0.8333, 0.8333, 0.5608], ["C", 0.6667, 1.0, 0.5608], ["C", 0.8333, 0.3333, 0.5608], ["C", 0.0, 0.6667, 0.5608], ["C", 0.0, 0.1667, 0.5608], ["Si", 0.1667, 0.5, 0.517], ["Si", 0.3333, 0.8333, 0.517], ["Si", 0.1667, 1.0, 0.517], ["Si", 0.3333, 0.3333, 0.517], ["Si", 0.5, 0.6667, 0.517], ["Si", 0.5, 0.1667, 0.517], ["Si", 0.6667, 0.5, 0.517], ["Si", 0.8333, 0.8333, 0.517], ["Si", 0.6667, 1.0, 0.517], ["Si", 0.8333, 0.3333, 0.517], ["Si", 0.0, 0.6667, 0.517], ["Si", 0.0, 0.1667, 0.517], ["C", 0.1667, 0.6667, 0.5024], ["C", 0.3333, 0.0, 0.5024], ["C", 0.1667, 0.1667, 0.5024], ["C", 0.3333, 0.5, 0.5024], ["C", 0.5, 0.8333, 0.5024], ["C", 0.5, 0.3333, 0.5024], ["C", 0.6667, 0.6667, 0.5024], ["C", 0.8333, 0.0, 0.5024], ["C", 0.6667, 0.1667, 0.5024], ["C", 0.8333, 0.5, 0.5024], ["C", 0.0, 0.8333, 0.5024], ["C", 0.0, 0.3333, 0.5024], ["Si", 0.1667, 0.6667, 0.4588], ["Si", 0.3333, 0.0, 0.4588], ["Si", 0.1667, 0.1667, 0.4588], ["Si", 0.3333, 0.5, 0.4588], ["Si", 0.5, 0.8333, 0.4588], ["Si", 0.5, 0.3333, 0.4588], ["Si", 0.6667, 0.6667, 0.4588], ["Si", 0.8333, 0.0, 0.4588], ["Si", 0.6667, 0.1667, 0.4588], ["Si", 0.8333, 0.5, 0.4588], ["Si", 0.0, 0.8333, 0.4588], ["Si", 0.0, 0.3333, 0.4588], ["C", 1.0, 0.5, 0.4444], ["C", 0.1667, 0.8333, 0.4444], ["C", 0.0, 0.0, 0.4444], ["C", 0.1667, 0.3333, 0.4444], ["C", 0.3333, 0.6667, 0.4444], ["C", 0.3333, 0.1667, 0.4444], ["C", 0.5, 0.5, 0.4444], ["C", 0.6667, 0.8333, 0.4444], ["C", 0.5, 1.0, 0.4444], ["C", 0.6667, 0.3333, 0.4444], ["C", 0.8333, 0.6667, 0.4444], ["C", 0.8333, 0.1667, 0.4444], ["Si", 1.0, 0.5, 0.4006], ["Si", 0.1667, 0.8333, 0.4006], ["Si", 0.0, 0.0, 0.4006], ["Si", 0.1667, 0.3333, 0.4006], ["Si", 0.3333, 0.6667, 0.4006], ["Si", 0.3333, 0.1667, 0.4006], ["Si", 0.5, 0.5, 0.4006], ["Si", 0.6667, 0.8333, 0.4006], ["Si", 0.5, 1.0, 0.4006], ["Si", 0.6667, 0.3333, 0.4006], ["Si", 0.8333, 0.6667, 0.4006], ["Si", 0.8333, 0.1667, 0.4006], ["C", 0.1667, 0.6667, 0.386], ["C", 0.3333, 0.0, 0.386], ["C", 0.1667, 0.1667, 0.386], ["C", 0.3333, 0.5, 0.386], ["C", 0.5, 0.8333, 0.386], ["C", 0.5, 0.3333, 0.386], ["C", 0.6667, 0.6667, 0.386], ["C", 0.8333, 0.0, 0.386], ["C", 0.6667, 0.1667, 0.386], ["C", 0.8333, 0.5, 0.386], ["C", 0.0, 0.8333, 0.386], ["C", 0.0, 0.3333, 0.386], ["H", 0.1667, 0.6667, 0.3613], ["H", 0.3333, 0.0, 0.3613], ["H", 0.1667, 0.1667, 0.3613], ["H", 0.3333, 0.5, 0.3613], ["H", 0.5, 0.8333, 0.3613], ["H", 0.5, 0.3333, 0.3613], ["H", 0.6667, 0.6667, 0.3613], ["H", 0.8333, 0.0, 0.3613], ["H", 0.6667, 0.1667, 0.3613], ["H", 0.8333, 0.5, 0.3613], ["H", 0.0, 0.8333, 0.3613], ["H", 0.0, 0.3333, 0.3613], ["Si", 0.002, 0.5047, 0.0023], ["Si", 0.1669, 0.8338, 0.9991], ["Si", 0.001, 0.0019, 0.0003], ["Si", 0.1696, 0.3369, 0.9995], ["Si", 0.3338, 0.6698, 0.0006], ["Si", 0.3335, 0.1727, 0.9988], ["Si", 0.5016, 0.5034, 0.0005], ["Si", 0.6679, 0.8378, 0.9997], ["Si", 0.4965, 1.0, 0.9994], ["Si", 0.6673, 0.3344, 0.9988], ["Si", 0.8325, 0.6644, 0.9982], ["Si", 0.8336, 0.1723, 0.9991], ["C", 0.169, 0.6706, 0.0156], ["C", 0.3315, 0.0034, 0.0135], ["C", 0.167, 0.1693, 0.0145], ["C", 0.3351, 0.5034, 0.0144], ["C", 0.5011, 0.8361, 0.0145], ["C", 0.5018, 0.3361, 0.014], ["C", 0.6693, 0.6704, 0.0136], ["C", 0.8344, 0.0042, 0.0138], ["C", 0.6642, 0.167, 0.0138], ["C", 0.8317, 0.5001, 0.0147], ["C", 0.9988, 0.8319, 0.0132], ["C", 0.0024, 0.3362, 0.0142], ["Si", 0.1674, 0.6677, 0.0586], ["Si", 0.3329, 0.0008, 0.0576], ["Si", 0.1669, 0.1671, 0.058], ["Si", 0.3335, 0.5005, 0.0581], ["Si", 0.5003, 0.834, 0.0581], ["Si", 0.5004, 0.3334, 0.0579], ["Si", 0.6675, 0.6674, 0.0578], ["Si", 0.8334, 0.0009, 0.0578], ["Si", 0.6659, 0.1667, 0.0577], ["Si", 0.8325, 0.5, 0.0582], ["Si", 0.9997, 0.8326, 0.0576], ["Si", 0.0005, 0.3334, 0.058], ["C", 0.1667, 0.5, 0.0726], ["C", 0.3333, 0.8333, 0.0726], ["C", 0.1667, 1.0, 0.0726], ["C", 0.3333, 0.3333, 0.0726], ["C", 0.5, 0.6667, 0.0726], ["C", 0.5, 0.1667, 0.0726], ["C", 0.6667, 0.5, 0.0726], ["C", 0.8333, 0.8333, 0.0726], ["C", 0.6667, 1.0, 0.0726], ["C", 0.8333, 0.3333, 0.0726], ["C", 0.0, 0.6667, 0.0726], ["C", 0.0, 0.1667, 0.0726], ["Si", 0.1667, 0.5, 0.1164], ["Si", 0.3333, 0.8333, 0.1164], ["Si", 0.1667, 1.0, 0.1164], ["Si", 0.3333, 0.3333, 0.1164], ["Si", 0.5, 0.6667, 0.1164], ["Si", 0.5, 0.1667, 0.1164], ["Si", 0.6667, 0.5, 0.1164], ["Si", 0.8333, 0.8333, 0.1164], ["Si", 0.6667, 1.0, 0.1164], ["Si", 0.8333, 0.3333, 0.1164], ["Si", 0.0, 0.6667, 0.1164], ["Si", 0.0, 0.1667, 0.1164], ["C", 0.1667, 0.6667, 0.131], ["C", 0.3333, 0.0, 0.131], ["C", 0.1667, 0.1667, 0.131], ["C", 0.3333, 0.5, 0.131], ["C", 0.5, 0.8333, 0.131], ["C", 0.5, 0.3333, 0.131], ["C", 0.6667, 0.6667, 0.131], ["C", 0.8333, 0.0, 0.131], ["C", 0.6667, 0.1667, 0.131], ["C", 0.8333, 0.5, 0.131], ["C", 0.0, 0.8333, 0.131], ["C", 0.0, 0.3333, 0.131], ["Si", 0.1667, 0.6667, 0.1746], ["Si", 0.3333, 0.0, 0.1746], ["Si", 0.1667, 0.1667, 0.1746], ["Si", 0.3333, 0.5, 0.1746], ["Si", 0.5, 0.8333, 0.1746], ["Si", 0.5, 0.3333, 0.1746], ["Si", 0.6667, 0.6667, 0.1746], ["Si", 0.8333, 0.0, 0.1746], ["Si", 0.6667, 0.1667, 0.1746], ["Si", 0.8333, 0.5, 0.1746], ["Si", 0.0, 0.8333, 0.1746], ["Si", 0.0, 0.3333, 0.1746], ["C", 1.0, 0.5, 0.189], ["C", 0.1667, 0.8333, 0.189], ["C", 0.0, 0.0, 0.189], ["C", 0.1667, 0.3333, 0.189], ["C", 0.3333, 0.6667, 0.189], ["C", 0.3333, 0.1667, 0.189], ["C", 0.5, 0.5, 0.189], ["C", 0.6667, 0.8333, 0.189], ["C", 0.5, 1.0, 0.189], ["C", 0.6667, 0.3333, 0.189], ["C", 0.8333, 0.6667, 0.189], ["C", 0.8333, 0.1667, 0.189], ["Si", 1.0, 0.5, 0.2328], ["Si", 0.1667, 0.8333, 0.2328], ["Si", 0.0, 0.0, 0.2328], ["Si", 0.1667, 0.3333, 0.2328], ["Si", 0.3333, 0.6667, 0.2328], ["Si", 0.3333, 0.1667, 0.2328], ["Si", 0.5, 0.5, 0.2328], ["Si", 0.6667, 0.8333, 0.2328], ["Si", 0.5, 1.0, 0.2328], ["Si", 0.6667, 0.3333, 0.2328], ["Si", 0.8333, 0.6667, 0.2328], ["Si", 0.8333, 0.1667, 0.2328], ["C", 0.1667, 0.6667, 0.2474], ["C", 0.3333, 0.0, 0.2474], ["C", 0.1667, 0.1667, 0.2474], ["C", 0.3333, 0.5, 0.2474], ["C", 0.5, 0.8333, 0.2474], ["C", 0.5, 0.3333, 0.2474], ["C", 0.6667, 0.6667, 0.2474], ["C", 0.8333, 0.0, 0.2474], ["C", 0.6667, 0.1667, 0.2474], ["C", 0.8333, 0.5, 0.2474], ["C", 0.0, 0.8333, 0.2474], ["C", 0.0, 0.3333, 0.2474], ["H", 0.1667, 0.6667, 0.2721], ["H", 0.3333, 0.0, 0.2721], ["H", 0.1667, 0.1667, 0.2721], ["H", 0.3333, 0.5, 0.2721], ["H", 0.5, 0.8333, 0.2721], ["H", 0.5, 0.3333, 0.2721], ["H", 0.6667, 0.6667, 0.2721], ["H", 0.8333, 0.0, 0.2721], ["H", 0.6667, 0.1667, 0.2721], ["H", 0.8333, 0.5, 0.2721], ["H", 0.0, 0.8333, 0.2721], ["H", 0.0, 0.3333, 0.2721], ["O", 0.9448, 0.6952, 0.7268], ["O", 0.1721, 0.823, 0.961], ["Ti", 0.6437, 0.5509, 0.9307], ["Ti", 0.7468, 0.2534, 0.9316], ["Ti", 0.3267, 0.494, 0.7002], ["Ta", 0.5339, 0.0311, 0.8843], ["O", 0.0042, 0.0001, 0.9629], ["Ti", 0.5014, 0.3402, 0.7017], ["O", 0.1531, 0.6676, 0.9084], ["O", 0.9105, 0.9738, 0.8404], ["O", 0.803, 0.5692, 0.9039], ["Ti", 0.5113, 0.9751, 0.7654], ["O", 0.4907, 0.4057, 0.9088], ["O", 0.6116, 0.677, 0.9072], ["O", 0.0064, 0.5113, 0.857], ["O", 0.8527, 0.1926, 0.6709], ["O", 0.1531, 0.6828, 0.7622], ["N", 0.8302, 0.2192, 0.8333], ["O", 0.6573, 0.2128, 0.7703], ["O", 0.0527, 0.8547, 0.9068], ["Ti", 0.1767, 0.8642, 0.7598], ["O", 0.5052, 0.5035, 0.9625], ["O", 0.6314, 0.0169, 0.8007], ["O", 0.8808, 0.8889, 0.7264], ["O", 0.9162, 0.4444, 0.788], ["N", 0.6749, 0.4604, 0.725], ["O", 0.4792, 0.9804, 0.6711], ["O", 0.3328, 0.684, 0.9626], ["O", 0.6142, 0.2228, 0.8977], ["O", 0.3584, 0.1703, 0.6705], ["Ti", 0.8294, 0.0119, 0.7463], ["N", 0.4481, 0.5124, 0.792], ["O", 0.1382, 0.4202, 0.7904], ["Ta", 0.2157, 0.5768, 0.8733], ["O", 0.8237, 0.6445, 0.9597], ["O", 0.9788, 0.4873, 0.6713], ["Ta", 0.1607, 0.8572, 0.8708], ["O", 0.4658, 0.8343, 0.908], ["N", 0.3536, 0.67, 0.6734], ["O", 0.8627, 0.6834, 0.6711], ["O", 0.4091, 0.3879, 0.8452], ["O", 0.509, 0.2849, 0.8007], ["O", 0.1728, 0.9651, 0.7231], ["Ti", 0.4931, 0.8193, 0.697], ["Ti", 0.6599, 0.2156, 0.8156], ["Ti", 0.5116, 0.6775, 0.7672], ["O", 0.3339, 0.1955, 0.9611], ["O", 0.7084, 0.7907, 0.771], ["Ti", 0.0719, 0.4933, 0.7583], ["O", 0.727, 0.405, 0.834], ["O", 0.1669, 0.8598, 0.6713], ["O", 0.3364, 0.9703, 0.8971], ["O", 0.9037, 0.4077, 0.9152], ["O", 0.4701, 0.6607, 0.7245], ["O", 0.1905, 0.0014, 0.8418], ["Ti", 0.9898, 0.3963, 0.8242], ["O", 0.4368, 0.7863, 0.7781], ["O", 0.1628, 0.4645, 0.7233], ["Ti", 0.0242, 0.9993, 0.9218], ["O", 0.8299, 0.1904, 0.9621], ["O", 0.6681, 0.842, 0.9616], ["Ti", 0.9707, 0.5914, 0.9307], ["O", 0.2522, 0.7593, 0.8537], ["Ti", 0.7542, 0.401, 0.7586], ["Ti", 0.5862, 0.4772, 0.8151], ["Ti", 0.2781, 0.387, 0.8142], ["Ti", 0.306, 0.3162, 0.9345], ["Ti", 0.004, 0.8622, 0.6976], ["O", 0.6673, 0.5974, 0.8505], ["O", 0.4736, 0.9812, 0.9615], ["Ti", 0.3495, 0.0123, 0.6994], ["O", 0.742, 0.5598, 0.7825], ["N", 0.0159, 0.8592, 0.7822], ["Ti", 0.3307, 0.8238, 0.9393], ["O", 0.4021, 0.6351, 0.8539], ["O", 0.6461, 0.9727, 0.7354], ["O", 0.9984, 0.9893, 0.6704], ["O", 0.9734, 0.7307, 0.8511], ["O", 0.299, 0.4913, 0.9012], ["N", 0.8967, 0.4147, 0.7281], ["O", 0.16, 0.3537, 0.6716], ["Ti", 0.4692, 0.5373, 0.8769], ["O", 0.0072, 0.5256, 0.9651], ["O", 0.4948, 0.1003, 0.8414], ["Ti", 0.8216, 0.5628, 0.8615], ["Ti", 0.7684, 0.0223, 0.8294], ["O", 0.6726, 0.3362, 0.9603], ["Ti", 0.0293, 0.0127, 0.8087], ["Ti", 0.3525, 0.1144, 0.8143], ["O", 0.9464, 0.1804, 0.7271], ["Ti", 0.9822, 0.3236, 0.6993], ["O", 0.2131, 0.1912, 0.8035], ["O", 0.4764, 0.4796, 0.671], ["O", 0.3788, 0.8882, 0.7256], ["O", 0.6904, 0.0624, 0.9143], ["O", 0.3649, 0.367, 0.7208], ["O", 0.6329, 0.9516, 0.8593], ["Ti", 0.8333, 0.515, 0.6989], ["O", 0.6735, 0.3696, 0.6706], ["O", 0.1723, 0.1772, 0.9096], ["N", 0.3416, 0.9959, 0.7822], ["O", 0.8487, 0.9466, 0.9069], ["Ti", 0.8489, 0.737, 0.76], ["O", 0.4718, 0.1698, 0.7202], ["O", 0.9091, 0.0617, 0.7865], ["Ti", 0.6658, 0.8762, 0.921], ["O", 0.6505, 0.8498, 0.672], ["O", 0.1543, 0.4021, 0.8464], ["O", 0.1891, 0.3444, 0.9618]]}, "structure_after_r2scan": {"lattice_angstrom": [[9.228, 5.328, 0.0], [-9.228, 5.328, 0.0], [0.0, 0.0, 43.266]], "sites_fractional": [["Si", 0.9979, 0.4972, 0.6336], ["Si", 0.1673, 0.8361, 0.6334], ["Si", 0.9995, 0.9988, 0.6331], ["Si", 0.1648, 0.334, 0.6329], ["Si", 0.3347, 0.6653, 0.634], ["Si", 0.3372, 0.1668, 0.6334], ["Si", 0.4966, 0.4963, 0.6333], ["Si", 0.6645, 0.8354, 0.6346], ["Si", 0.4968, 0.9961, 0.6333], ["Si", 0.6679, 0.3384, 0.6334], ["Si", 0.8379, 0.6688, 0.6331], ["Si", 0.8345, 0.1681, 0.6332], ["C", 0.1663, 0.6666, 0.6205], ["C", 0.3336, 0.9999, 0.6184], ["C", 0.168, 0.1672, 0.6201], ["C", 0.3324, 0.4988, 0.6185], ["C", 0.4994, 0.8328, 0.6184], ["C", 0.5007, 0.3336, 0.6184], ["C", 0.6669, 0.667, 0.621], ["C", 0.8328, 1.0, 0.6195], ["C", 0.6652, 0.1671, 0.6205], ["C", 0.8347, 0.5015, 0.6185], ["C", 0.001, 0.8342, 0.6181], ["C", 0.9998, 0.3335, 0.6181], ["Si", 0.1666, 0.6666, 0.5759], ["Si", 0.3333, 0.9998, 0.5751], ["Si", 0.167, 0.1668, 0.5756], ["Si", 0.333, 0.4998, 0.5752], ["Si", 0.4998, 0.8331, 0.5752], ["Si", 0.5, 0.3332, 0.5751], ["Si", 0.6666, 0.6668, 0.576], ["Si", 0.833, 0.9997, 0.5755], ["Si", 0.6661, 0.1666, 0.5758], ["Si", 0.8336, 0.5003, 0.5751], ["Si", 0.0002, 0.8333, 0.5749], ["Si", 0.0001, 0.3335, 0.575], ["C", 0.1667, 0.5, 0.5608], ["C", 0.3333, 0.8333, 0.5608], ["C", 0.1667, 1.0, 0.5608], ["C", 0.3333, 0.3333, 0.5608], ["C", 0.5, 0.6667, 0.5608], ["C", 0.5, 0.1667, 0.5608], ["C", 0.6667, 0.5, 0.5608], ["C", 0.8333, 0.8333, 0.5608], ["C", 0.6667, 1.0, 0.5608], ["C", 0.8333, 0.3333, 0.5608], ["C", 0.0, 0.6667, 0.5608], ["C", 0.0, 0.1667, 0.5608], ["Si", 0.1667, 0.5, 0.517], ["Si", 0.3333, 0.8333, 0.517], ["Si", 0.1667, 1.0, 0.517], ["Si", 0.3333, 0.3333, 0.517], ["Si", 0.5, 0.6667, 0.517], ["Si", 0.5, 0.1667, 0.517], ["Si", 0.6667, 0.5, 0.517], ["Si", 0.8333, 0.8333, 0.517], ["Si", 0.6667, 1.0, 0.517], ["Si", 0.8333, 0.3333, 0.517], ["Si", 0.0, 0.6667, 0.517], ["Si", 0.0, 0.1667, 0.517], ["C", 0.1667, 0.6667, 0.5024], ["C", 0.3333, 0.0, 0.5024], ["C", 0.1667, 0.1667, 0.5024], ["C", 0.3333, 0.5, 0.5024], ["C", 0.5, 0.8333, 0.5024], ["C", 0.5, 0.3333, 0.5024], ["C", 0.6667, 0.6667, 0.5024], ["C", 0.8333, 0.0, 0.5024], ["C", 0.6667, 0.1667, 0.5024], ["C", 0.8333, 0.5, 0.5024], ["C", 0.0, 0.8333, 0.5024], ["C", 0.0, 0.3333, 0.5024], ["Si", 0.1667, 0.6667, 0.4588], ["Si", 0.3333, 0.0, 0.4588], ["Si", 0.1667, 0.1667, 0.4588], ["Si", 0.3333, 0.5, 0.4588], ["Si", 0.5, 0.8333, 0.4588], ["Si", 0.5, 0.3333, 0.4588], ["Si", 0.6667, 0.6667, 0.4588], ["Si", 0.8333, 0.0, 0.4588], ["Si", 0.6667, 0.1667, 0.4588], ["Si", 0.8333, 0.5, 0.4588], ["Si", 0.0, 0.8333, 0.4588], ["Si", 0.0, 0.3333, 0.4588], ["C", 1.0, 0.5, 0.4444], ["C", 0.1667, 0.8333, 0.4444], ["C", 0.0, 0.0, 0.4444], ["C", 0.1667, 0.3333, 0.4444], ["C", 0.3333, 0.6667, 0.4444], ["C", 0.3333, 0.1667, 0.4444], ["C", 0.5, 0.5, 0.4444], ["C", 0.6667, 0.8333, 0.4444], ["C", 0.5, 1.0, 0.4444], ["C", 0.6667, 0.3333, 0.4444], ["C", 0.8333, 0.6667, 0.4444], ["C", 0.8333, 0.1667, 0.4444], ["Si", 1.0, 0.5, 0.4006], ["Si", 0.1667, 0.8333, 0.4006], ["Si", 0.0, 0.0, 0.4006], ["Si", 0.1667, 0.3333, 0.4006], ["Si", 0.3333, 0.6667, 0.4006], ["Si", 0.3333, 0.1667, 0.4006], ["Si", 0.5, 0.5, 0.4006], ["Si", 0.6667, 0.8333, 0.4006], ["Si", 0.5, 1.0, 0.4006], ["Si", 0.6667, 0.3333, 0.4006], ["Si", 0.8333, 0.6667, 0.4006], ["Si", 0.8333, 0.1667, 0.4006], ["C", 0.1667, 0.6667, 0.386], ["C", 0.3333, 0.0, 0.386], ["C", 0.1667, 0.1667, 0.386], ["C", 0.3333, 0.5, 0.386], ["C", 0.5, 0.8333, 0.386], ["C", 0.5, 0.3333, 0.386], ["C", 0.6667, 0.6667, 0.386], ["C", 0.8333, 0.0, 0.386], ["C", 0.6667, 0.1667, 0.386], ["C", 0.8333, 0.5, 0.386], ["C", 0.0, 0.8333, 0.386], ["C", 0.0, 0.3333, 0.386], ["H", 0.1667, 0.6667, 0.3613], ["H", 0.3333, 0.0, 0.3613], ["H", 0.1667, 0.1667, 0.3613], ["H", 0.3333, 0.5, 0.3613], ["H", 0.5, 0.8333, 0.3613], ["H", 0.5, 0.3333, 0.3613], ["H", 0.6667, 0.6667, 0.3613], ["H", 0.8333, 0.0, 0.3613], ["H", 0.6667, 0.1667, 0.3613], ["H", 0.8333, 0.5, 0.3613], ["H", 0.0, 0.8333, 0.3613], ["H", 0.0, 0.3333, 0.3613], ["Si", 0.0009, 0.502, 0.0022], ["Si", 0.1671, 0.8318, 0.9998], ["Si", 0.9995, 0.9977, 0.0005], ["Si", 0.1677, 0.3325, 0.9994], ["Si", 0.3323, 0.6664, 0.0009], ["Si", 0.3323, 0.1689, 0.9994], ["Si", 0.5, 0.4997, 0.0009], ["Si", 0.6666, 0.8339, 0.9998], ["Si", 0.4962, 0.9972, 0.9999], ["Si", 0.6661, 0.3308, 0.9989], ["Si", 0.8303, 0.6606, 0.9983], ["Si", 0.8321, 0.1678, 0.9998], ["C", 0.1677, 0.6675, 0.0158], ["C", 0.3319, 0.0012, 0.0139], ["C", 0.1653, 0.1655, 0.0146], ["C", 0.3332, 0.4998, 0.0143], ["C", 0.5003, 0.8331, 0.0146], ["C", 0.5009, 0.333, 0.0142], ["C", 0.6676, 0.6673, 0.0138], ["C", 0.8334, 0.0005, 0.0139], ["C", 0.6635, 0.1643, 0.0141], ["C", 0.8308, 0.4972, 0.0146], ["C", 0.9978, 0.8287, 0.0133], ["C", 0.0012, 0.3335, 0.014], ["Si", 0.167, 0.6671, 0.0587], ["Si", 0.3329, 0.0004, 0.0578], ["Si", 0.1665, 0.1665, 0.058], ["Si", 0.3331, 0.4999, 0.0581], ["Si", 0.5002, 0.8334, 0.0581], ["Si", 0.5003, 0.3329, 0.0579], ["Si", 0.6672, 0.6669, 0.0578], ["Si", 0.8332, 0.0001, 0.0579], ["Si", 0.6656, 0.1662, 0.0579], ["Si", 0.8322, 0.4994, 0.0581], ["Si", 0.9994, 0.8318, 0.0576], ["Si", 0.0005, 0.3331, 0.058], ["C", 0.1667, 0.5, 0.0726], ["C", 0.3333, 0.8333, 0.0726], ["C", 0.1667, 1.0, 0.0726], ["C", 0.3333, 0.3333, 0.0726], ["C", 0.5, 0.6667, 0.0726], ["C", 0.5, 0.1667, 0.0726], ["C", 0.6667, 0.5, 0.0726], ["C", 0.8333, 0.8333, 0.0726], ["C", 0.6667, 1.0, 0.0726], ["C", 0.8333, 0.3333, 0.0726], ["C", 0.0, 0.6667, 0.0726], ["C", 0.0, 0.1667, 0.0726], ["Si", 0.1667, 0.5, 0.1164], ["Si", 0.3333, 0.8333, 0.1164], ["Si", 0.1667, 1.0, 0.1164], ["Si", 0.3333, 0.3333, 0.1164], ["Si", 0.5, 0.6667, 0.1164], ["Si", 0.5, 0.1667, 0.1164], ["Si", 0.6667, 0.5, 0.1164], ["Si", 0.8333, 0.8333, 0.1164], ["Si", 0.6667, 1.0, 0.1164], ["Si", 0.8333, 0.3333, 0.1164], ["Si", 0.0, 0.6667, 0.1164], ["Si", 0.0, 0.1667, 0.1164], ["C", 0.1667, 0.6667, 0.131], ["C", 0.3333, 0.0, 0.131], ["C", 0.1667, 0.1667, 0.131], ["C", 0.3333, 0.5, 0.131], ["C", 0.5, 0.8333, 0.131], ["C", 0.5, 0.3333, 0.131], ["C", 0.6667, 0.6667, 0.131], ["C", 0.8333, 0.0, 0.131], ["C", 0.6667, 0.1667, 0.131], ["C", 0.8333, 0.5, 0.131], ["C", 0.0, 0.8333, 0.131], ["C", 0.0, 0.3333, 0.131], ["Si", 0.1667, 0.6667, 0.1746], ["Si", 0.3333, 0.0, 0.1746], ["Si", 0.1667, 0.1667, 0.1746], ["Si", 0.3333, 0.5, 0.1746], ["Si", 0.5, 0.8333, 0.1746], ["Si", 0.5, 0.3333, 0.1746], ["Si", 0.6667, 0.6667, 0.1746], ["Si", 0.8333, 0.0, 0.1746], ["Si", 0.6667, 0.1667, 0.1746], ["Si", 0.8333, 0.5, 0.1746], ["Si", 0.0, 0.8333, 0.1746], ["Si", 0.0, 0.3333, 0.1746], ["C", 1.0, 0.5, 0.189], ["C", 0.1667, 0.8333, 0.189], ["C", 0.0, 0.0, 0.189], ["C", 0.1667, 0.3333, 0.189], ["C", 0.3333, 0.6667, 0.189], ["C", 0.3333, 0.1667, 0.189], ["C", 0.5, 0.5, 0.189], ["C", 0.6667, 0.8333, 0.189], ["C", 0.5, 1.0, 0.189], ["C", 0.6667, 0.3333, 0.189], ["C", 0.8333, 0.6667, 0.189], ["C", 0.8333, 0.1667, 0.189], ["Si", 1.0, 0.5, 0.2328], ["Si", 0.1667, 0.8333, 0.2328], ["Si", 0.0, 0.0, 0.2328], ["Si", 0.1667, 0.3333, 0.2328], ["Si", 0.3333, 0.6667, 0.2328], ["Si", 0.3333, 0.1667, 0.2328], ["Si", 0.5, 0.5, 0.2328], ["Si", 0.6667, 0.8333, 0.2328], ["Si", 0.5, 1.0, 0.2328], ["Si", 0.6667, 0.3333, 0.2328], ["Si", 0.8333, 0.6667, 0.2328], ["Si", 0.8333, 0.1667, 0.2328], ["C", 0.1667, 0.6667, 0.2474], ["C", 0.3333, 0.0, 0.2474], ["C", 0.1667, 0.1667, 0.2474], ["C", 0.3333, 0.5, 0.2474], ["C", 0.5, 0.8333, 0.2474], ["C", 0.5, 0.3333, 0.2474], ["C", 0.6667, 0.6667, 0.2474], ["C", 0.8333, 0.0, 0.2474], ["C", 0.6667, 0.1667, 0.2474], ["C", 0.8333, 0.5, 0.2474], ["C", 0.0, 0.8333, 0.2474], ["C", 0.0, 0.3333, 0.2474], ["H", 0.1667, 0.6667, 0.2721], ["H", 0.3333, 0.0, 0.2721], ["H", 0.1667, 0.1667, 0.2721], ["H", 0.3333, 0.5, 0.2721], ["H", 0.5, 0.8333, 0.2721], ["H", 0.5, 0.3333, 0.2721], ["H", 0.6667, 0.6667, 0.2721], ["H", 0.8333, 0.0, 0.2721], ["H", 0.6667, 0.1667, 0.2721], ["H", 0.8333, 0.5, 0.2721], ["H", 0.0, 0.8333, 0.2721], ["H", 0.0, 0.3333, 0.2721], ["O", 0.962, 0.6846, 0.7256], ["O", 0.1801, 0.8268, 0.9618], ["Ti", 0.6379, 0.5291, 0.9322], ["Ti", 0.7384, 0.2331, 0.9321], ["Ti", 0.3245, 0.4852, 0.6987], ["Ta", 0.5294, 0.0084, 0.8848], ["O", 0.0001, 0.9884, 0.963], ["Ti", 0.5063, 0.3388, 0.702], ["O", 0.146, 0.6423, 0.9075], ["O", 0.8947, 0.932, 0.8382], ["O", 0.7915, 0.5393, 0.9042], ["Ti", 0.4971, 0.9378, 0.7658], ["O", 0.4804, 0.3827, 0.9098], ["O", 0.6074, 0.6546, 0.9076], ["O", 0.9971, 0.4747, 0.8575], ["O", 0.8486, 0.1826, 0.6707], ["O", 0.1478, 0.6532, 0.7632], ["N", 0.8229, 0.1864, 0.8326], ["O", 0.6464, 0.1825, 0.7703], ["O", 0.0416, 0.8159, 0.9086], ["Ti", 0.1625, 0.8316, 0.7581], ["O", 0.503, 0.4967, 0.9629], ["O", 0.6172, 0.9838, 0.8016], ["O", 0.873, 0.8609, 0.7255], ["O", 0.9055, 0.4111, 0.7877], ["N", 0.6851, 0.4642, 0.7263], ["O", 0.4768, 0.9735, 0.6715], ["O", 0.3309, 0.6802, 0.9631], ["O", 0.601, 0.1979, 0.8988], ["O", 0.359, 0.1656, 0.6712], ["Ti", 0.8258, 0.9883, 0.744], ["N", 0.4396, 0.4771, 0.7914], ["O", 0.1271, 0.3838, 0.7895], ["Ta", 0.2082, 0.5449, 0.8736], ["O", 0.8154, 0.6369, 0.9599], ["O", 0.9803, 0.4784, 0.6716], ["Ta", 0.1504, 0.82, 0.872], ["O", 0.4672, 0.8202, 0.9095], ["N", 0.3496, 0.6602, 0.6735], ["O", 0.8658, 0.6767, 0.6714], ["O", 0.3985, 0.3617, 0.8447], ["O", 0.4944, 0.2471, 0.8022], ["O", 0.1731, 0.9554, 0.7237], ["Ti", 0.4913, 0.8112, 0.6964], ["Ti", 0.6496, 0.1816, 0.8152], ["Ti", 0.501, 0.6409, 0.7653], ["O", 0.3314, 0.1868, 0.9617], ["O", 0.6959, 0.7491, 0.7693], ["Ti", 0.065, 0.4651, 0.7583], ["O", 0.716, 0.3679, 0.8346], ["O", 0.1695, 0.8562, 0.6714], ["O", 0.3285, 0.9413, 0.8979], ["O", 0.8977, 0.3847, 0.9159], ["O", 0.4645, 0.6495, 0.723], ["O", 0.1804, 0.9636, 0.8426], ["Ti", 0.9818, 0.3641, 0.8239], ["O", 0.4299, 0.7508, 0.7781], ["O", 0.1596, 0.4442, 0.7233], ["Ti", 0.0197, 0.97, 0.9225], ["O", 0.8241, 0.1786, 0.9628], ["O", 0.6663, 0.8343, 0.9616], ["Ti", 0.9661, 0.5722, 0.9291], ["O", 0.2435, 0.727, 0.8538], ["Ti", 0.748, 0.37, 0.7579], ["Ti", 0.5744, 0.4402, 0.8157], ["Ti", 0.2671, 0.3507, 0.8126], ["Ti", 0.2934, 0.2964, 0.9342], ["Ti", 0.0071, 0.8538, 0.6967], ["O", 0.6564, 0.5605, 0.8513], ["O", 0.477, 0.9789, 0.9617], ["Ti", 0.3497, 0.0095, 0.6999], ["O", 0.7348, 0.5253, 0.7838], ["N", 0.0014, 0.8201, 0.7807], ["Ti", 0.332, 0.8226, 0.9402], ["O", 0.3988, 0.6109, 0.8563], ["O", 0.6395, 0.9462, 0.736], ["O", 0.9985, 0.9839, 0.6708], ["O", 0.9631, 0.6946, 0.8525], ["O", 0.2866, 0.4582, 0.9018], ["N", 0.8913, 0.393, 0.7277], ["O", 0.1581, 0.3442, 0.6713], ["Ti", 0.4668, 0.51, 0.8775], ["O", 0.008, 0.5245, 0.965], ["O", 0.4867, 0.0674, 0.842], ["Ti", 0.8105, 0.5261, 0.8621], ["Ti", 0.7563, 0.9872, 0.8294], ["O", 0.6702, 0.3291, 0.9603], ["Ti", 0.0142, 0.9743, 0.8065], ["Ti", 0.3379, 0.0743, 0.8147], ["O", 0.9412, 0.1604, 0.7264], ["Ti", 0.9804, 0.3078, 0.6986], ["O", 0.2006, 0.1519, 0.8037], ["O", 0.4747, 0.4724, 0.671], ["O", 0.3769, 0.8772, 0.7256], ["O", 0.6937, 0.0469, 0.9138], ["O", 0.3751, 0.3689, 0.7219], ["O", 0.6308, 0.9256, 0.8608], ["Ti", 0.8404, 0.5087, 0.6991], ["O", 0.6745, 0.3669, 0.6712], ["O", 0.1638, 0.1479, 0.9102], ["N", 0.3281, 0.9565, 0.7827], ["O", 0.8487, 0.9239, 0.9066], ["Ti", 0.832, 0.693, 0.7577], ["O", 0.4754, 0.1683, 0.7207], ["O", 0.8979, 0.027, 0.7846], ["Ti", 0.6645, 0.8577, 0.9206], ["O", 0.6502, 0.8456, 0.6722], ["O", 0.1521, 0.3771, 0.8449], ["O", 0.1835, 0.3332, 0.9617]]}, "definitions": "The barrier for holes is the channel's valence edge less the insulator's, and that for electrons is the insulator's conduction edge less the channel's. By our own rule, the glass's valence edge passes over one filled level for every 20 anions, which in oxides usually puts it 0.2 to 0.7 eV under the highest, and with nitrogen can put it further. Its conduction edge passes over up to as many empty levels that are spread over fewer than ten atoms.", "run_times": ["r²SCAN and HSE06 on the channel's crystal (8 atoms): 8 s on 16 vCPUs (Intel Xeon).", "melt, quench and vibrations of the glass with PET-MAD, 6 runs (106 atoms): 1,967 to 2,781 s each on 4 vCPUs (AMD EPYC).", "r²SCAN relaxation of the glass in the DFT code, 6 runs (106 atoms): 292 to 1,946 s each on 16 vCPUs (AMD EPYC, Intel Xeon).", "levels of the glass in the DFT code, once with HSE06 and twice with dielectric-dependent PBE0, 6 runs (106 atoms): 282 to 633 s each on 16 vCPUs (AMD EPYC, Intel Xeon).", "melt and quench of the insulator on the channel with PET-MAD, 10 runs (277 atoms): 1,419 to 4,903 s each on 16 vCPUs (AMD EPYC).", "r²SCAN relaxation of the stack in the DFT code, 10 runs (373 atoms): 224 to 1,053 s each on 16 vCPUs (AMD EPYC, Intel Xeon)."]}